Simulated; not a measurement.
{"formula": "BaAlF5", "space_group": "P2_12_12_1", "property": "dielectric response", "method": {"name": "r²SCAN perturbation theory, at 0 K", "program": "dft", "known_error": "In our tests against measurements, in r²SCAN, electronic permittivities of main-group and closed-shell compounds were typically 4% too high (65 crystals), and static ones under 20 were 4% off (85, mostly measured at room temperature)."}, "notes": ["The indices and the reflectance, at normal incidence, hold well below the gap and above the vibrations, and the polarisability is by Clausius and Mossotti's relation. A single permittivity is a mean over directions, and the single index and the reflectance follow from the mean electronic permittivity. The principal indices are listed lowest first, and the birefringence is their spread.", "Tensors have x along a and y in the plane of a and b, and a Born tensor is that of the atom at its site's listed position, with a row for each direction of the field. An element's sites are numbered in the structure's order.", "The listed frequencies are harmonic, at Γ and transverse, with each degenerate set given once. Stability away from Γ wasn't calculated.", "The static permittivity is for a cell that keeps its shape, so it leaves out any part from a piezoelectric strain.", "The remaining notes are on the crystal's structure and ground state.", "The gap of a halide in r²SCAN is typically 25 to 35% too narrow, by our tests."], "structure": {"cell": {"a": 4.873, "b": 5.625, "c": 13.695}, "sites": [["Ba", "4a", 0.2272, 0.1592, 0.3422], ["Al", "4a", 0.1787, 0.1492, 0.0841], ["F", "4a", 0.0269, 0.8444, 0.4988], ["F", "4a", 0.0495, 0.8999, 0.0197], ["F", "4a", 0.1074, 0.6492, 0.3318], ["F", "4a", 0.15, 0.0484, 0.667], ["F", "4a", 0.2008, 0.5954, 0.6483]], "relaxed_in": "r²SCAN", "starting_structure": "a measured one from the Crystallography Open Database"}, "values": {"static_permittivity": 8.32, "electronic_permittivity": 2.21, "ionic_permittivity": 6.1, "refractive_index": 1.49, "principal_refractive_indices": [1.479, 1.489, 1.494], "birefringence": 0.015, "reflectance_below_the_gap": 0.038, "electronic_polarisability_Å3_per_formula_unit": 6.45, "static_permittivity_tensor": [[8.68, 0, 0], [0, 8.29, 0], [0, 0, 7.97]], "electronic_permittivity_tensor": [[2.19, 0, 0], [0, 2.22, 0], [0, 0, 2.23]], "born_charges_e": [{"site": "Ba", "mean": 2.66, "tensor": [[2.61, -0.03, -0.01], [-0.01, 2.66, 0.04], [0.01, 0.03, 2.7]]}, {"site": "Al", "mean": 2.87, "tensor": [[2.8, -0.07, 0.06], [0.01, 2.84, -0.03], [-0.05, -0.02, 2.97]]}, {"site": "F1", "mean": -1.07, "tensor": [[-1.13, -0.2, -0.33], [-0.21, -0.92, -0.09], [-0.34, -0.09, -1.17]]}, {"site": "F2", "mean": -1.1, "tensor": [[-0.91, -0.17, 0.17], [-0.18, -1.08, -0.06], [0.19, -0.06, -1.32]]}, {"site": "F3", "mean": -1.12, "tensor": [[-1.06, 0.01, 0.06], [0.01, -1.22, 0], [0.08, 0.01, -1.07]]}, {"site": "F4", "mean": -1.13, "tensor": [[-1.14, 0.3, 0.05], [0.3, -1.12, -0.03], [0.06, -0.04, -1.13]]}, {"site": "F5", "mean": -1.11, "tensor": [[-1.17, -0.17, 0.06], [-0.2, -1.17, 0.1], [0.04, 0.11, -0.98]]}], "infrared_active_frequencies_cm-1": [56, 66, 79, 83, 87, 95, 110, 112, 118, 122, 128, 132, 135, 137, 137, 139, 163, 163, 180, 185, 199, 207, 211, 237, 243, 243, 256, 285, 294, 306, 308, 340, 343, 347, 350, 358, 366, 368, 374, 384, 390, 398, 412, 413, 423, 425, 437, 440, 500, 547, 547, 553, 558, 576, 587, 601, 619, 652, 658, 703], "permittivity_that_each_adds": [0.1, 0.0, 0.83, 0.08, 0.14, 0.13, 0.85, 0.17, 0.13, 0.82, 0.02, 0.45, 0.04, 0.03, 0.14, 0.39, 0.0, 0.15, 0.14, 0.16, 0.0, 0.03, 0.01, 0.0, 0.05, 0.01, 0.0, 0.07, 0.0, 0.0, 0.0, 0.17, 0.02, 0.0, 0.03, 0.0, 0.0, 0.03, 0.1, 0.0, 0.05, 0.03, 0.03, 0.02, 0.01, 0.02, 0.0, 0.03, 0.01, 0.18, 0.03, 0.03, 0.07, 0.02, 0.03, 0.14, 0.0, 0.06, 0.01, 0.03], "other_optical_frequencies_cm-1": [42, 54, 79, 112, 118, 132, 149, 202, 230, 260, 272, 292, 332, 347, 375, 416, 436, 492, 541, 615, 657], "highest_polar_longitudinal_frequency_cm-1": 734}, "ground_state": {"method": "r²SCAN", "program": "dft", "energy_above_hull_meV_per_atom": 0, "magnetic_order": "none"}, "notes_on_the_results": {"notes": ["Of the 6.10 that the ions add to the mean permittivity, 0.85 comes from the vibration at 110 cm⁻¹ (kinetic energy 58% F and 37% Ba), 0.83 from that at 79 cm⁻¹ (63% F and 31% Ba) and 0.82 from that at 122 cm⁻¹ (66% F and 29% Ba). The lowest vibration that adds 0.1 or more is at 56 cm⁻¹ (46% Ba, 41% F and 13% Al), and adds 0.10. The polar vibrations' mean frequency, weighted by what each adds and taken over inverse squares, is 118 cm⁻¹.", "The lowest optical vibration's kinetic energy is 48% F, 39% Ba and 13% Al, and the highest one's 59% Al and 40% F."]}, "run_times": {"this_property": ["r²SCAN DFPT Γ-point phonons, permittivity and Born charges with their ground state (28 atoms, 24 k-points, further k-points of its own for the field's response): 2.4 min on 16 vCPUs (AMD EPYC)."]}}